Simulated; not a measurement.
{"formula": "Fe2Al9Si4O24", "space_group": "C2/m", "property": "effective masses", "method": {"name": "r²SCAN+U without spin–orbit coupling or phonons, as the bare bands' conductivity masses, averaged over each edge's carriers at 300 K", "program": "The DFT code and BoltzTraP2 26.3.1"}, "notes": ["A carrier's mass is the harmonic mean over directions.", "The distance to the next band is the least at one k-point, among the states within 0.1 eV of the edge.", "The moments are held in their order, which a real crystal may have lost at 300 K. Another order, even of nearly the same energy, can halve or double a heavy mass.", "Values are capped at 50 mₑ. A heavier mass is only rough, and the interpolation's noise can make it far too light.", "These masses can depend strongly on the U, and with the same U two codes differed by a quarter in one of our tests. Real carriers in such a crystal may hop as small polarons, which are left out.", "The remaining notes are on the crystal's structure and ground state.", "In our tests on oxides, the gap in r²SCAN with a U missed measured ones by 0.5 eV on average, and was about as often too wide as too narrow.", "r²SCAN+U can choose the wrong magnetic order, or give one to a crystal that really has none."], "caution": "Some of these results are doubtful; see the notes after them.", "values": {"electron_mass_mₑ": "over 50", "electron_masses_by_direction_mₑ": {"at 8° from [101]": "over 50", "at 26° from [10−1]": "over 50", "along b": "over 50"}, "electron_density_of_states_mass_mₑ": 20, "effective_density_of_conduction_states_at_300_K_per_cm3": 2.3e+21, "distance_to_the_next_conduction_band_of_its_spin_eV": 1.6, "hole_mass_mₑ": "over 50", "hole_masses_by_direction_mₑ": {"at 7° from the normal to the ab plane": "over 50", "along b": "over 50", "at 7° from a": "over 50"}, "hole_density_of_states_mass_mₑ": 20, "effective_density_of_valence_states_at_300_K_per_cm3": 2.2e+21, "distance_to_the_next_valence_band_of_its_spin_eV": 2.03}, "structure": {"cell": {"a": 7.791, "b": 16.629, "c": 5.648, "beta": 90.62}, "sites": [["Fe", "4i", 0.3839, 0, 0.2557], ["Al", "2a", 0, 0, 0], ["Al", "4g", 0, 0.3238, 0], ["Al", "4h", 0, 0.3233, 0.5], ["Al", "8j", 0.2394, 0.087, 0.7369], ["Si", "8j", 0.133, 0.1646, 0.2429], ["O", "4i", 0.2333, 0, 0.9664], ["O", "4i", 0.2629, 0, 0.537], ["O", "8j", 0.0004, 0.088, 0.768], ["O", "8j", 0.0214, 0.2485, 0.25], ["O", "8j", 0.0213, 0.3986, 0.2482], ["O", "8j", 0.2439, 0.3384, 0.9887], ["O", "8j", 0.2465, 0.339, 0.5183]], "relaxed_in": "r²SCAN+U (U = 2.5 eV on Fe)", "starting_structure": "a calculated one from the Alexandria database"}, "ground_state": {"method": "r²SCAN+U", "program": "dft", "energy_above_hull_meV_per_atom": 13, "magnetic_order": "antiferromagnetic"}, "notes_on_the_results": {"notes": ["Electrons: 1100 mₑ at 8° from [101], 1200 at 26° from [10−1] and 3700 along b, with a harmonic mean of 1500. Their density-of-states mass, with all bands and valleys, is 20.2 mₑ. At the edge's own wavevector, the next band of its spin lies 1.61 eV higher. Among the states within 0.1 eV of the edge, that vertical distance falls to about 1.60 eV.", "Holes: 720 mₑ at 7° from the normal to the ab plane, 1800 along b and 4300 at 7° from a, with a harmonic mean of 1400. Their density-of-states mass, with all bands and valleys, is 19.8 mₑ. At the edge's own wavevector, the next band of its spin lies 2.03 eV lower. Among the states within 0.1 eV of the edge, that vertical distance is no smaller.", "The gap of these bands, 0.24 eV, is well under HSE06's, 0.67, but HSE06 can overstate the gaps of such compounds, so either may be the nearer.", "The real crystal may be a metal, without these band edges.", "The magnetic cell is twice as large as the crystal's primitive cell. That folds the bands, so the next band can be the same one, brought from another wavevector."], "on_the_method": {"known_error": "We have no test on magnets or on bands as narrow as its electrons' and holes', whose masses depend strongly on the functional and the U, and whose real carriers often hop as small polarons."}}, "run_times": {"this_property": ["r²SCAN+U single point with band energies, 5 runs (78 atoms, 160 k-points, spin-polarised): from 96 s (bands at 1 k-point) to 9.2 min (bands at 320 k-points) on 16 vCPUs (AMD EPYC), summing to 24 min.", "BoltzTraP2, band interpolation and Boltzmann transport (78 atoms, 4 bands, 24 irreducible k-points): 2 s on 4 vCPUs (AMD EPYC).", "Together these used 6.5 vCPU-hours."]}}